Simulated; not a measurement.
{"formula": "La2FePdSi4", "space_group": "Amm2", "property": "orbital make-up of the electronic states", "method": {"name": "r²SCAN, with Löwdin's projections of the states", "program": "our DFT code", "known_error": "In our tests on 61 crystals, our DFT code and VASP agreed within 0.05 eV on a centre and 1 point on a share nine times in ten, but another choice of orbitals often changes a share by 10 to 60% of itself, and typically moves a centre by 0.1 eV, or by 0.3 for an early metal's d and 0.7 for a metal's p."}, "notes": ["Our DFT code projects the states on free atoms' orbitals, made orthogonal by Löwdin's method, and our own script averages over energy, so counts and shares are approximate.", "A shell's centre is the mean energy of the middle 80% of its filled states, over all its element's atoms, and its marks are the means around their 10% and 90% points. Its count includes its share of the bonds, so a formally empty shell has one too.", "Energies are from the Fermi level, and states are counted down to −12 eV, or −17 for La 5d and Si 3p. A shell may have gaps between its marks, so its centre is a mean and needn't be a level. Weight in a distant band can pull a mark far out, and the centre too.", "Densities of states are of both spins, and are converged to about 5%, except beside narrow peaks and in dips. Those at the Fermi level are averaged over about 0.1 eV, so beside a steep edge they take in its tail.", "The rest of the states lies in shells that aren't named, such as most elements' outer s, or in no orbital, as between the atoms. Most metals' empty p shells aren't projected on, so their neighbours' counts and shares take in part of that weight.", "The d shell of La is wide enough to take in part of the neighbours' states, so its weight in the filled states and at the Fermi level can be too high.", "The f shell of La is empty in the free atom, so its count is mixed in from other states, and its weight in the filled states and at the Fermi level depends much on the projection.", "The remaining notes are on the crystal's structure and ground state.", "r²SCAN puts the magnetic metals Cr, Fe and Co too low in energy beside many of their compounds, so one that has been made can seem unstable, most of all where that element is among its competing phases.", "r²SCAN can give a metal moments that are too large, or that the real one lacks, and can choose the wrong order."], "structure": {"cell": {"a": 4.173, "b": 4.305, "c": 17.028}, "sites": [["La", "2a", 0, 0, 0], ["La", "2b", 0.5, 0, 0.2064], ["Fe", "2a", 0, 0, 0.3519], ["Pd", "2b", 0.5, 0, 0.8536], ["Si", "2a", 0, 0, 0.6382], ["Si", "2a", 0, 0, 0.7828], ["Si", "2b", 0.5, 0, 0.4216], ["Si", "2b", 0.5, 0, 0.5658]], "relaxed_in": "r²SCAN", "starting_structure": "a calculated one from the Open Quantum Materials Database"}, "values": {"filled_shells": {"La 5d": {"electrons_per_atom": 2.3, "centre_eV": -2.53, "lower_mark_eV": -8.1, "upper_mark_eV": -0.3}, "La 4f": {"electrons_per_atom": 0.2, "centre_eV": -1.93, "lower_mark_eV": -5.8, "upper_mark_eV": -0.2}, "Fe 3d": {"electrons_per_atom": 6.8, "centre_eV": -2.2, "lower_mark_eV": -3.9, "upper_mark_eV": -0.4}, "Pd 4d": {"electrons_per_atom": 9.2, "centre_eV": -3.96, "lower_mark_eV": -5.4, "upper_mark_eV": -1.9}, "Si 3p": {"electrons_per_atom": 2.9, "centre_eV": -3.41, "lower_mark_eV": -7.5, "upper_mark_eV": -1.0}}, "states_at_the_fermi_level_per_eV_per_atom": 0.58, "mean_states_per_eV_per_atom_in_ranges_from_the_fermi_level": {"−1.5 to 0 eV": 0.64, "−0.3 to 0 eV": 0.67, "0 to 0.3 eV": 0.4, "0 to 1.5 eV": 0.45}, "shares_at_the_fermi_level_percent": {"Fe 3d": 31, "La 5d": 29, "Si 3p": 21, "Pd 4d": 5, "La 4f": 4, "the rest": 11}, "states_at_the_fermi_level_per_eV_per_atom_of_its_element": {"La 5d": 0.68, "La 4f": 0.089, "Fe 3d": 1.43, "Pd 4d": 0.23, "Si 3p": 0.24}}, "ground_state": {"method": "r²SCAN", "program": "our DFT code", "energy_above_hull_meV_per_atom": 70, "magnetic_order": "antiferromagnetic"}, "notes_on_the_results": {"notes": ["Within 1.5 eV of the Fermi level the density of states, per eV and atom and averaged over about 0.1 eV, is highest (0.84) at −1.25 eV. Within 1.5 eV of the Fermi level it is lowest (0.29) at +0.30 eV."]}, "run_times": {"this_property": ["Our DFT code, r²SCAN single point with density of states (16 atoms, 144 k-points, 968-point k-mesh for the density of states, spin-polarised): 6.9 min on 16 vCPUs (Intel Xeon)."]}}